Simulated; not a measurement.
{"material": "amorphous Ge₀.₇Ga₀.₃O₁.₈₅ on 4H-SiC", "family": "amorphous insulators on GaN and silicon carbide", "design": {"channel": "4H-SiC", "host": "Ge", "guest": "Ga", "share": 0.3, "nitrogen": 0}, "what": "one periodic stack of amorphous Ge₀.₇Ga₀.₃O₁.₈₅ and 4H-SiC(0001), with two interfaces", "formula": "Ga12C120Ge28H24O86Si120", "method": "Quenched from the melt with the learned potential PET-MAD, and partly relaxed in r²SCAN with the channel's inner planes held. The barriers use this stack's line-up, HSE06 edges for the channel, and dielectric-dependent PBE0 edges for the vibrating glass. The channel is two mirrored halves, whose backs are capped with hydrogen and face each other across a gap.", "check_against_measurements": {"summary": "Barriers for holes were compared with 18 photoemission values from three groups, mostly of simple oxides on GaN. A change of insulator within one group's values was 0.63 eV off, against 1.03 eV for predicting no change, but among the metal oxides alone it was hardly better than predicting no change. Barriers for electrons failed the same check (1.6 eV off, no better than no change), and oxynitrides, the interface's own dipole and the other properties are unchecked.", "properties": {"barrier for holes": {"bar": "missed, with an error in a change of 0.63 eV, where 0.5 was allowed and predicting no change gives 1.03", "least_change_taken_as_resolved": "0.65 eV"}}, "failed": {"barrier for electrons": "an error in a change of 1.63 eV, against a bar of 0.50 and 1.60 for predicting no change"}}, "known_limit": "Against 12 measured cases on GaN and SiC, ten of this method's conduction edges were within about 0.8 eV, as often high as low. MgO's was about 3 eV too low, and that of an oxide of Al and Ti 1.5 eV too high. So a change in the barrier for electrons between insulators was no better than predicting none.", "caveats": ["By our own rule, a cell is partly crystallised if its cations' strongest Bragg peak is over half a perfect crystal's. Glassy ones have 0.15 to 0.4 of it, and some lie between.", "The hybrid's gaps of these glasses can miss those of real films by about 2 eV either way. Silica's is 9.9 eV against a measured 8.9 (Afanas'ev and Stesmans, 2000), and MgO's barriers on GaN are 2.3 eV for holes and 0.1 for electrons, against a measured 1.2 and 2.8 (Supardan and colleagues, 2019)."], "quench_ps": 14.1, "partly_crystallised": false, "strongest_bragg_peak_of_the_cations": 0.28, "barriers_ev": {"electrons": -0.269, "holes": 3.264}, "r2scan_gap_at_one_k_point_ev": 1.825, "largest_force_left_ev_angstrom": 0.058, "structure_from_learned_potential": {"lattice_angstrom": [[9.228, 5.328, 0.0], [-9.228, 5.328, 0.0], [0.0, 0.0, 47.543]], "sites_fractional": [["Si", 0.0042, 0.5046, 0.5767], ["Si", 0.1687, 0.8356, 0.5773], ["Si", 0.9988, 0.0042, 0.5755], ["Si", 0.1693, 0.3382, 0.5765], ["Si", 0.3363, 0.6692, 0.5753], ["Si", 0.3312, 0.1669, 0.5764], ["Si", 0.5027, 0.5037, 0.5769], ["Si", 0.6671, 0.8309, 0.5777], ["Si", 0.4977, 0.002, 0.5772], ["Si", 0.6656, 0.3353, 0.5765], ["Si", 0.8315, 0.6699, 0.5775], ["Si", 0.8322, 0.1697, 0.5748], ["C", 0.1684, 0.6699, 0.563], ["C", 0.3321, 0.0007, 0.5629], ["C", 0.1663, 0.1704, 0.5633], ["C", 0.3355, 0.5017, 0.5628], ["C", 0.5029, 0.8368, 0.564], ["C", 0.4994, 0.3351, 0.5635], ["C", 0.6674, 0.6677, 0.5626], ["C", 0.8306, 0.0007, 0.5631], ["C", 0.6649, 0.1685, 0.563], ["C", 0.8354, 0.5032, 0.5644], ["C", 0.0007, 0.8356, 0.5643], ["C", 0.0013, 0.3364, 0.5631], ["Si", 0.1668, 0.6674, 0.5235], ["Si", 0.333, 0.9998, 0.5236], ["Si", 0.1668, 0.1676, 0.5236], ["Si", 0.3339, 0.5, 0.5235], ["Si", 0.5008, 0.8341, 0.524], ["Si", 0.4999, 0.3337, 0.5238], ["Si", 0.6666, 0.6668, 0.5235], ["Si", 0.8322, 0.9995, 0.5235], ["Si", 0.6658, 0.1668, 0.5235], ["Si", 0.8337, 0.5007, 0.5241], ["Si", 0.0001, 0.8335, 0.524], ["Si", 0.0004, 0.3341, 0.5235], ["C", 0.1667, 0.5, 0.5103], ["C", 0.3333, 0.8333, 0.5103], ["C", 0.1667, 1.0, 0.5103], ["C", 0.3333, 0.3333, 0.5103], ["C", 0.5, 0.6667, 0.5103], ["C", 0.5, 0.1667, 0.5103], ["C", 0.6667, 0.5, 0.5103], ["C", 0.8333, 0.8333, 0.5103], ["C", 0.6667, 1.0, 0.5103], ["C", 0.8333, 0.3333, 0.5103], ["C", 0.0, 0.6667, 0.5103], ["C", 0.0, 0.1667, 0.5103], ["Si", 0.1667, 0.5, 0.4705], ["Si", 0.3333, 0.8333, 0.4705], ["Si", 0.1667, 1.0, 0.4705], ["Si", 0.3333, 0.3333, 0.4705], ["Si", 0.5, 0.6667, 0.4705], ["Si", 0.5, 0.1667, 0.4705], ["Si", 0.6667, 0.5, 0.4705], ["Si", 0.8333, 0.8333, 0.4705], ["Si", 0.6667, 1.0, 0.4705], ["Si", 0.8333, 0.3333, 0.4705], ["Si", 0.0, 0.6667, 0.4705], ["Si", 0.0, 0.1667, 0.4705], ["C", 0.1667, 0.6667, 0.4572], ["C", 0.3333, 0.0, 0.4572], ["C", 0.1667, 0.1667, 0.4572], ["C", 0.3333, 0.5, 0.4572], ["C", 0.5, 0.8333, 0.4572], ["C", 0.5, 0.3333, 0.4572], ["C", 0.6667, 0.6667, 0.4572], ["C", 0.8333, 0.0, 0.4572], ["C", 0.6667, 0.1667, 0.4572], ["C", 0.8333, 0.5, 0.4572], ["C", 0.0, 0.8333, 0.4572], ["C", 0.0, 0.3333, 0.4572], ["Si", 0.1667, 0.6667, 0.4175], ["Si", 0.3333, 0.0, 0.4175], ["Si", 0.1667, 0.1667, 0.4175], ["Si", 0.3333, 0.5, 0.4175], ["Si", 0.5, 0.8333, 0.4175], ["Si", 0.5, 0.3333, 0.4175], ["Si", 0.6667, 0.6667, 0.4175], ["Si", 0.8333, 0.0, 0.4175], ["Si", 0.6667, 0.1667, 0.4175], ["Si", 0.8333, 0.5, 0.4175], ["Si", 0.0, 0.8333, 0.4175], ["Si", 0.0, 0.3333, 0.4175], ["C", 1.0, 0.5, 0.4044], ["C", 0.1667, 0.8333, 0.4044], ["C", 0.0, 0.0, 0.4044], ["C", 0.1667, 0.3333, 0.4044], ["C", 0.3333, 0.6667, 0.4044], ["C", 0.3333, 0.1667, 0.4044], ["C", 0.5, 0.5, 0.4044], ["C", 0.6667, 0.8333, 0.4044], ["C", 0.5, 1.0, 0.4044], ["C", 0.6667, 0.3333, 0.4044], ["C", 0.8333, 0.6667, 0.4044], ["C", 0.8333, 0.1667, 0.4044], ["Si", 1.0, 0.5, 0.3646], ["Si", 0.1667, 0.8333, 0.3646], ["Si", 0.0, 0.0, 0.3646], ["Si", 0.1667, 0.3333, 0.3646], ["Si", 0.3333, 0.6667, 0.3646], ["Si", 0.3333, 0.1667, 0.3646], ["Si", 0.5, 0.5, 0.3646], ["Si", 0.6667, 0.8333, 0.3646], ["Si", 0.5, 1.0, 0.3646], ["Si", 0.6667, 0.3333, 0.3646], ["Si", 0.8333, 0.6667, 0.3646], ["Si", 0.8333, 0.1667, 0.3646], ["C", 0.1667, 0.6667, 0.3513], ["C", 0.3333, 0.0, 0.3513], ["C", 0.1667, 0.1667, 0.3513], ["C", 0.3333, 0.5, 0.3513], ["C", 0.5, 0.8333, 0.3513], ["C", 0.5, 0.3333, 0.3513], ["C", 0.6667, 0.6667, 0.3513], ["C", 0.8333, 0.0, 0.3513], ["C", 0.6667, 0.1667, 0.3513], ["C", 0.8333, 0.5, 0.3513], ["C", 0.0, 0.8333, 0.3513], ["C", 0.0, 0.3333, 0.3513], ["H", 0.1667, 0.6667, 0.3288], ["H", 0.3333, 0.0, 0.3288], ["H", 0.1667, 0.1667, 0.3288], ["H", 0.3333, 0.5, 0.3288], ["H", 0.5, 0.8333, 0.3288], ["H", 0.5, 0.3333, 0.3288], ["H", 0.6667, 0.6667, 0.3288], ["H", 0.8333, 0.0, 0.3288], ["H", 0.6667, 0.1667, 0.3288], ["H", 0.8333, 0.5, 0.3288], ["H", 0.0, 0.8333, 0.3288], ["H", 0.0, 0.3333, 0.3288], ["Si", 0.0072, 0.5094, 0.9977], ["Si", 0.1701, 0.8388, 0.0013], ["Si", 0.9997, 0.0037, 0.9997], ["Si", 0.1677, 0.3366, 0.0], ["Si", 0.3361, 0.6707, 0.0012], ["Si", 0.3328, 0.1686, 0.0018], ["Si", 0.5009, 0.4989, 0.0012], ["Si", 0.6682, 0.8381, 0.0008], ["Si", 0.4969, 0.0023, 0.0008], ["Si", 0.6619, 0.3295, 0.0001], ["Si", 0.8315, 0.6695, 0.998], ["Si", 0.826, 0.1673, 0.9987], ["C", 0.1687, 0.6704, 0.0137], ["C", 0.3331, 0.0032, 0.0146], ["C", 0.1658, 0.1688, 0.0134], ["C", 0.3349, 0.5022, 0.0134], ["C", 0.5013, 0.8373, 0.0135], ["C", 0.4997, 0.3339, 0.0144], ["C", 0.6665, 0.6688, 0.0131], ["C", 0.8343, 0.0047, 0.0131], ["C", 0.6639, 0.1669, 0.014], ["C", 0.8338, 0.5013, 0.0107], ["C", 0.999, 0.8349, 0.0123], ["C", 0.9982, 0.3364, 0.0113], ["Si", 0.1665, 0.6668, 0.0531], ["Si", 0.3334, 0.0005, 0.0536], ["Si", 0.1661, 0.1669, 0.053], ["Si", 0.3336, 0.5003, 0.0531], ["Si", 0.5004, 0.8342, 0.0531], ["Si", 0.5002, 0.3333, 0.0535], ["Si", 0.6669, 0.667, 0.0528], ["Si", 0.8337, 0.0012, 0.0528], ["Si", 0.6664, 0.1667, 0.0532], ["Si", 0.8338, 0.5003, 0.0518], ["Si", 0.9993, 0.8333, 0.0525], ["Si", 0.9992, 0.334, 0.052], ["C", 0.1667, 0.5, 0.0661], ["C", 0.3333, 0.8333, 0.0661], ["C", 0.1667, 1.0, 0.0661], ["C", 0.3333, 0.3333, 0.0661], ["C", 0.5, 0.6667, 0.0661], ["C", 0.5, 0.1667, 0.0661], ["C", 0.6667, 0.5, 0.0661], ["C", 0.8333, 0.8333, 0.0661], ["C", 0.6667, 1.0, 0.0661], ["C", 0.8333, 0.3333, 0.0661], ["C", 0.0, 0.6667, 0.0661], ["C", 0.0, 0.1667, 0.0661], ["Si", 0.1667, 0.5, 0.1059], ["Si", 0.3333, 0.8333, 0.1059], ["Si", 0.1667, 1.0, 0.1059], ["Si", 0.3333, 0.3333, 0.1059], ["Si", 0.5, 0.6667, 0.1059], ["Si", 0.5, 0.1667, 0.1059], ["Si", 0.6667, 0.5, 0.1059], ["Si", 0.8333, 0.8333, 0.1059], ["Si", 0.6667, 1.0, 0.1059], ["Si", 0.8333, 0.3333, 0.1059], ["Si", 0.0, 0.6667, 0.1059], ["Si", 0.0, 0.1667, 0.1059], ["C", 0.1667, 0.6667, 0.1192], ["C", 0.3333, 0.0, 0.1192], ["C", 0.1667, 0.1667, 0.1192], ["C", 0.3333, 0.5, 0.1192], ["C", 0.5, 0.8333, 0.1192], ["C", 0.5, 0.3333, 0.1192], ["C", 0.6667, 0.6667, 0.1192], ["C", 0.8333, 0.0, 0.1192], ["C", 0.6667, 0.1667, 0.1192], ["C", 0.8333, 0.5, 0.1192], ["C", 0.0, 0.8333, 0.1192], ["C", 0.0, 0.3333, 0.1192], ["Si", 0.1667, 0.6667, 0.1589], ["Si", 0.3333, 0.0, 0.1589], ["Si", 0.1667, 0.1667, 0.1589], ["Si", 0.3333, 0.5, 0.1589], ["Si", 0.5, 0.8333, 0.1589], ["Si", 0.5, 0.3333, 0.1589], ["Si", 0.6667, 0.6667, 0.1589], ["Si", 0.8333, 0.0, 0.1589], ["Si", 0.6667, 0.1667, 0.1589], ["Si", 0.8333, 0.5, 0.1589], ["Si", 0.0, 0.8333, 0.1589], ["Si", 0.0, 0.3333, 0.1589], ["C", 1.0, 0.5, 0.172], ["C", 0.1667, 0.8333, 0.172], ["C", 0.0, 0.0, 0.172], ["C", 0.1667, 0.3333, 0.172], ["C", 0.3333, 0.6667, 0.172], ["C", 0.3333, 0.1667, 0.172], ["C", 0.5, 0.5, 0.172], ["C", 0.6667, 0.8333, 0.172], ["C", 0.5, 1.0, 0.172], ["C", 0.6667, 0.3333, 0.172], ["C", 0.8333, 0.6667, 0.172], ["C", 0.8333, 0.1667, 0.172], ["Si", 1.0, 0.5, 0.2118], ["Si", 0.1667, 0.8333, 0.2118], ["Si", 0.0, 0.0, 0.2118], ["Si", 0.1667, 0.3333, 0.2118], ["Si", 0.3333, 0.6667, 0.2118], ["Si", 0.3333, 0.1667, 0.2118], ["Si", 0.5, 0.5, 0.2118], ["Si", 0.6667, 0.8333, 0.2118], ["Si", 0.5, 1.0, 0.2118], ["Si", 0.6667, 0.3333, 0.2118], ["Si", 0.8333, 0.6667, 0.2118], ["Si", 0.8333, 0.1667, 0.2118], ["C", 0.1667, 0.6667, 0.2251], ["C", 0.3333, 0.0, 0.2251], ["C", 0.1667, 0.1667, 0.2251], ["C", 0.3333, 0.5, 0.2251], ["C", 0.5, 0.8333, 0.2251], ["C", 0.5, 0.3333, 0.2251], ["C", 0.6667, 0.6667, 0.2251], ["C", 0.8333, 0.0, 0.2251], ["C", 0.6667, 0.1667, 0.2251], ["C", 0.8333, 0.5, 0.2251], ["C", 0.0, 0.8333, 0.2251], ["C", 0.0, 0.3333, 0.2251], ["H", 0.1667, 0.6667, 0.2476], ["H", 0.3333, 0.0, 0.2476], ["H", 0.1667, 0.1667, 0.2476], ["H", 0.3333, 0.5, 0.2476], ["H", 0.5, 0.8333, 0.2476], ["H", 0.5, 0.3333, 0.2476], ["H", 0.6667, 0.6667, 0.2476], ["H", 0.8333, 0.0, 0.2476], ["H", 0.6667, 0.1667, 0.2476], ["H", 0.8333, 0.5, 0.2476], ["H", 0.0, 0.8333, 0.2476], ["H", 0.0, 0.3333, 0.2476], ["Ge", 0.6605, 0.6547, 0.6317], ["O", 0.2782, 0.8047, 0.9219], ["Ge", 0.0374, 0.0364, 0.93], ["O", 0.2469, 0.2182, 0.7232], ["Ga", 0.8954, 0.6734, 0.7026], ["O", 0.0241, 0.6313, 0.7897], ["O", 0.4448, 0.7835, 0.7044], ["Ga", 0.7137, 0.588, 0.7591], ["O", 0.4867, 0.0076, 0.9662], ["O", 0.1763, 0.6985, 0.7212], ["O", 0.0421, 0.3757, 0.6554], ["O", 0.9198, 0.0678, 0.7539], ["Ge", 0.5026, 0.1297, 0.8494], ["Ge", 0.653, 0.1529, 0.9416], ["Ge", 0.8452, 0.1054, 0.7235], ["Ge", 0.3849, 0.1881, 0.735], ["Ge", 0.2205, 0.8695, 0.7068], ["O", 0.9828, 0.8985, 0.8778], ["Ga", 0.8705, 0.4479, 0.7971], ["O", 0.6271, 0.4442, 0.9227], ["O", 0.6716, 0.5217, 0.6566], ["O", 0.0014, 0.2418, 0.7074], ["O", 0.7928, 0.155, 0.965], ["O", 0.6717, 0.8141, 0.6118], ["O", 0.6726, 0.8378, 0.9668], ["O", 0.1159, 0.9745, 0.656], ["O", 0.8728, 0.471, 0.7087], ["O", 0.5237, 0.5332, 0.8535], ["O", 0.3902, 0.1678, 0.8287], ["O", 0.9784, 0.6463, 0.6676], ["O", 0.8226, 0.6744, 0.9639], ["O", 0.1155, 0.7134, 0.87], ["Ge", 0.6951, 0.8836, 0.6721], ["O", 0.6934, 0.8385, 0.8583], ["Ge", 0.8544, 0.9556, 0.8746], ["O", 0.8151, 0.8182, 0.6582], ["O", 0.181, 0.2199, 0.8061], ["O", 0.5509, 0.6995, 0.6618], ["Ge", 0.7302, 0.3402, 0.7302], ["O", 0.6317, 0.3003, 0.9659], ["Ga", 0.1147, 0.8026, 0.6476], ["O", 0.0255, 0.5117, 0.6115], ["O", 0.5146, 0.5143, 0.6112], ["Ga", 0.3071, 0.8055, 0.88], ["O", 0.2437, 0.6169, 0.6592], ["O", 0.8955, 0.1256, 0.8633], ["O", 0.3553, 0.3407, 0.9217], ["O", 0.47, 0.714, 0.8168], ["O", 0.5487, 0.5564, 0.7759], ["O", 0.172, 0.3551, 0.6113], ["Ge", 0.2084, 0.3601, 0.9301], ["Ge", 0.1826, 0.5128, 0.6271], ["O", 0.8241, 0.1729, 0.6092], ["Ge", 0.8198, 0.9252, 0.7779], ["O", 0.9955, 0.0104, 0.9656], ["O", 0.7422, 0.6396, 0.7227], ["O", 0.6655, 0.3335, 0.6106], ["Ga", 0.3911, 0.0701, 0.632], ["Ge", 0.5165, 0.6912, 0.8514], ["O", 0.851, 0.9477, 0.9148], ["O", 0.7557, 0.9387, 0.7068], ["O", 0.7313, 0.4619, 0.815], ["O", 0.2723, 0.4904, 0.7122], ["Ge", 0.2018, 0.6388, 0.9432], ["Ga", 0.7251, 0.3935, 0.8974], ["O", 0.3994, 0.203, 0.7713], ["O", 0.1991, 0.5122, 0.9192], ["O", 0.8651, 0.7831, 0.7771], ["Ge", 0.967, 0.9777, 0.6437], ["O", 0.6126, 0.9914, 0.9208], ["Ge", 0.1642, 0.3231, 0.728], ["O", 0.1165, 0.3598, 0.7604], ["Ga", 0.9616, 0.47, 0.6753], ["Ga", 0.6537, 0.4791, 0.8462], ["O", 0.0659, 0.2002, 0.9164], ["Ge", 0.6695, 0.8752, 0.9311], ["Ge", 0.4136, 0.7728, 0.6673], ["O", 0.1759, 0.3442, 0.9663], ["O", 0.1886, 0.8485, 0.9672], ["Ge", 0.0105, 0.7803, 0.7984], ["O", 0.7361, 0.1795, 0.7333], ["O", 0.3986, 0.9965, 0.873], ["O", 0.3226, 0.1612, 0.6102], ["O", 0.334, 0.1664, 0.9671], ["O", 0.1657, 0.9452, 0.793], ["O", 0.5089, 0.4797, 0.9667], ["O", 0.6016, 0.7015, 0.9184], ["Ge", 0.3076, 0.9764, 0.9411], ["O", 0.0507, 0.8527, 0.7093], ["O", 0.3326, 0.6597, 0.6096], ["Ge", 0.9704, 0.7363, 0.8649], ["O", 0.3945, 0.7015, 0.8735], ["O", 0.8112, 0.5702, 0.8757], ["O", 0.2888, 0.8744, 0.6702], ["O", 0.3427, 0.6772, 0.9668], ["O", 0.4897, 0.0052, 0.6112], ["O", 0.1798, 0.8398, 0.6119], ["Ge", 0.8763, 0.2278, 0.6424], ["Ge", 0.3148, 0.6568, 0.7271], ["O", 0.3526, 0.6701, 0.7628], ["O", 0.0373, 0.5409, 0.9632], ["O", 0.783, 0.311, 0.6593], ["O", 0.4876, 0.201, 0.6596], ["O", 0.8791, 0.076, 0.6578], ["O", 0.9255, 0.7596, 0.8307], ["O", 0.7674, 0.4388, 0.762], ["O", 0.6414, 0.8551, 0.7693], ["O", 0.6233, 0.0981, 0.8305], ["O", 0.5582, 0.3084, 0.7209], ["Ga", 0.8068, 0.1375, 0.8312], ["O", 0.1674, 0.9895, 0.9221], ["Ge", 0.6365, 0.3518, 0.646], ["Ge", 0.4992, 0.6866, 0.7821], ["Ge", 0.4726, 0.3054, 0.9427], ["O", 0.918, 0.3047, 0.8072], ["O", 0.5759, 0.9454, 0.6609], ["O", 0.3527, 0.0166, 0.7248], ["Ge", 0.2785, 0.1338, 0.7999], ["Ga", 0.6623, 0.6093, 0.9419], ["O", 0.6019, 0.3042, 0.8667], ["Ga", 0.0368, 0.2363, 0.7898], ["O", 0.7735, 0.2831, 0.9171], ["O", 0.4676, 0.1415, 0.926], ["O", 0.9929, 0.0236, 0.6092], ["O", 0.8226, 0.6757, 0.6118], ["O", 0.8796, 0.0423, 0.8069]]}, "structure_after_r2scan": {"lattice_angstrom": [[9.228, 5.328, 0.0], [-9.228, 5.328, 0.0], [0.0, 0.0, 47.543]], "sites_fractional": [["Si", 0.0011, 0.5006, 0.5768], ["Si", 0.1686, 0.8343, 0.5783], ["Si", 0.9975, 0.0013, 0.5757], ["Si", 0.1672, 0.334, 0.5758], ["Si", 0.3341, 0.6655, 0.5759], ["Si", 0.3302, 0.1662, 0.5755], ["Si", 0.5001, 0.4994, 0.5758], ["Si", 0.6652, 0.8265, 0.5776], ["Si", 0.4989, 0.9989, 0.5765], ["Si", 0.6629, 0.3306, 0.576], ["Si", 0.8292, 0.6646, 0.5773], ["Si", 0.8302, 0.1655, 0.5743], ["C", 0.1666, 0.6682, 0.5638], ["C", 0.3311, 0.9981, 0.5632], ["C", 0.1641, 0.1668, 0.5629], ["C", 0.3333, 0.4992, 0.5626], ["C", 0.501, 0.8324, 0.5641], ["C", 0.4982, 0.3323, 0.5628], ["C", 0.6663, 0.6645, 0.5624], ["C", 0.8297, 0.9971, 0.5632], ["C", 0.6643, 0.1656, 0.5625], ["C", 0.8333, 0.4992, 0.5644], ["C", 0.0001, 0.8327, 0.5651], ["C", 0.9993, 0.3334, 0.5631], ["Si", 0.1666, 0.6675, 0.5238], ["Si", 0.3325, 0.999, 0.5237], ["Si", 0.1662, 0.167, 0.5233], ["Si", 0.3336, 0.4998, 0.5233], ["Si", 0.5005, 0.833, 0.5239], ["Si", 0.4998, 0.3332, 0.5234], ["Si", 0.6666, 0.6663, 0.5234], ["Si", 0.8321, 0.9987, 0.5235], ["Si", 0.6657, 0.1663, 0.5232], ["Si", 0.8334, 0.4999, 0.524], ["Si", 0.0003, 0.833, 0.5242], ["Si", 1.0, 0.3336, 0.5234], ["C", 0.1667, 0.5, 0.5103], ["C", 0.3333, 0.8333, 0.5103], ["C", 0.1667, 1.0, 0.5103], ["C", 0.3333, 0.3333, 0.5103], ["C", 0.5, 0.6667, 0.5103], ["C", 0.5, 0.1667, 0.5103], ["C", 0.6667, 0.5, 0.5103], ["C", 0.8333, 0.8333, 0.5103], ["C", 0.6667, 1.0, 0.5103], ["C", 0.8333, 0.3333, 0.5103], ["C", 0.0, 0.6667, 0.5103], ["C", 0.0, 0.1667, 0.5103], ["Si", 0.1667, 0.5, 0.4705], ["Si", 0.3333, 0.8333, 0.4705], ["Si", 0.1667, 1.0, 0.4705], ["Si", 0.3333, 0.3333, 0.4705], ["Si", 0.5, 0.6667, 0.4705], ["Si", 0.5, 0.1667, 0.4705], ["Si", 0.6667, 0.5, 0.4705], ["Si", 0.8333, 0.8333, 0.4705], ["Si", 0.6667, 1.0, 0.4705], ["Si", 0.8333, 0.3333, 0.4705], ["Si", 0.0, 0.6667, 0.4705], ["Si", 0.0, 0.1667, 0.4705], ["C", 0.1667, 0.6667, 0.4572], ["C", 0.3333, 0.0, 0.4572], ["C", 0.1667, 0.1667, 0.4572], ["C", 0.3333, 0.5, 0.4572], ["C", 0.5, 0.8333, 0.4572], ["C", 0.5, 0.3333, 0.4572], ["C", 0.6667, 0.6667, 0.4572], ["C", 0.8333, 0.0, 0.4572], ["C", 0.6667, 0.1667, 0.4572], ["C", 0.8333, 0.5, 0.4572], ["C", 0.0, 0.8333, 0.4572], ["C", 0.0, 0.3333, 0.4572], ["Si", 0.1667, 0.6667, 0.4175], ["Si", 0.3333, 0.0, 0.4175], ["Si", 0.1667, 0.1667, 0.4175], ["Si", 0.3333, 0.5, 0.4175], ["Si", 0.5, 0.8333, 0.4175], ["Si", 0.5, 0.3333, 0.4175], ["Si", 0.6667, 0.6667, 0.4175], ["Si", 0.8333, 0.0, 0.4175], ["Si", 0.6667, 0.1667, 0.4175], ["Si", 0.8333, 0.5, 0.4175], ["Si", 0.0, 0.8333, 0.4175], ["Si", 0.0, 0.3333, 0.4175], ["C", 1.0, 0.5, 0.4044], ["C", 0.1667, 0.8333, 0.4044], ["C", 0.0, 0.0, 0.4044], ["C", 0.1667, 0.3333, 0.4044], ["C", 0.3333, 0.6667, 0.4044], ["C", 0.3333, 0.1667, 0.4044], ["C", 0.5, 0.5, 0.4044], ["C", 0.6667, 0.8333, 0.4044], ["C", 0.5, 1.0, 0.4044], ["C", 0.6667, 0.3333, 0.4044], ["C", 0.8333, 0.6667, 0.4044], ["C", 0.8333, 0.1667, 0.4044], ["Si", 1.0, 0.5, 0.3646], ["Si", 0.1667, 0.8333, 0.3646], ["Si", 0.0, 0.0, 0.3646], ["Si", 0.1667, 0.3333, 0.3646], ["Si", 0.3333, 0.6667, 0.3646], ["Si", 0.3333, 0.1667, 0.3646], ["Si", 0.5, 0.5, 0.3646], ["Si", 0.6667, 0.8333, 0.3646], ["Si", 0.5, 1.0, 0.3646], ["Si", 0.6667, 0.3333, 0.3646], ["Si", 0.8333, 0.6667, 0.3646], ["Si", 0.8333, 0.1667, 0.3646], ["C", 0.1667, 0.6667, 0.3513], ["C", 0.3333, 0.0, 0.3513], ["C", 0.1667, 0.1667, 0.3513], ["C", 0.3333, 0.5, 0.3513], ["C", 0.5, 0.8333, 0.3513], ["C", 0.5, 0.3333, 0.3513], ["C", 0.6667, 0.6667, 0.3513], ["C", 0.8333, 0.0, 0.3513], ["C", 0.6667, 0.1667, 0.3513], ["C", 0.8333, 0.5, 0.3513], ["C", 0.0, 0.8333, 0.3513], ["C", 0.0, 0.3333, 0.3513], ["H", 0.1667, 0.6667, 0.3288], ["H", 0.3333, 0.0, 0.3288], ["H", 0.1667, 0.1667, 0.3288], ["H", 0.3333, 0.5, 0.3288], ["H", 0.5, 0.8333, 0.3288], ["H", 0.5, 0.3333, 0.3288], ["H", 0.6667, 0.6667, 0.3288], ["H", 0.8333, 0.0, 0.3288], ["H", 0.6667, 0.1667, 0.3288], ["H", 0.8333, 0.5, 0.3288], ["H", 0.0, 0.8333, 0.3288], ["H", 0.0, 0.3333, 0.3288], ["Si", 0.0074, 0.5075, 0.9979], ["Si", 0.1702, 0.8367, 0.0013], ["Si", 0.0004, 0.0023, 1.0], ["Si", 0.1689, 0.3353, 0.0001], ["Si", 0.3373, 0.6689, 0.0015], ["Si", 0.3331, 0.1666, 0.0017], ["Si", 0.5027, 0.4977, 0.0007], ["Si", 0.6688, 0.8353, 0.001], ["Si", 0.4976, 0.0005, 0.001], ["Si", 0.6628, 0.3282, 0.9999], ["Si", 0.8331, 0.668, 0.998], ["Si", 0.8266, 0.1648, 0.9988], ["C", 0.1693, 0.669, 0.0137], ["C", 0.3335, 0.0015, 0.0145], ["C", 0.1667, 0.1677, 0.0133], ["C", 0.3363, 0.5007, 0.0133], ["C", 0.5024, 0.8359, 0.0136], ["C", 0.5001, 0.3323, 0.0141], ["C", 0.6675, 0.6669, 0.013], ["C", 0.8346, 0.0026, 0.0131], ["C", 0.6648, 0.1659, 0.0139], ["C", 0.8342, 0.4997, 0.0107], ["C", 0.0, 0.8338, 0.0123], ["C", 0.999, 0.3345, 0.0111], ["Si", 0.1666, 0.6666, 0.0531], ["Si", 0.3334, 0.0003, 0.0536], ["Si", 0.1664, 0.1667, 0.053], ["Si", 0.3341, 0.5, 0.053], ["Si", 0.5006, 0.834, 0.0532], ["Si", 0.5, 0.333, 0.0534], ["Si", 0.6668, 0.6665, 0.0528], ["Si", 0.8336, 0.0008, 0.0528], ["Si", 0.6663, 0.1665, 0.0531], ["Si", 0.8337, 0.4998, 0.0519], ["Si", 0.9995, 0.833, 0.0525], ["Si", 0.9993, 0.3335, 0.052], ["C", 0.1667, 0.5, 0.0661], ["C", 0.3333, 0.8333, 0.0661], ["C", 0.1667, 1.0, 0.0661], ["C", 0.3333, 0.3333, 0.0661], ["C", 0.5, 0.6667, 0.0661], ["C", 0.5, 0.1667, 0.0661], ["C", 0.6667, 0.5, 0.0661], ["C", 0.8333, 0.8333, 0.0661], ["C", 0.6667, 1.0, 0.0661], ["C", 0.8333, 0.3333, 0.0661], ["C", 0.0, 0.6667, 0.0661], ["C", 0.0, 0.1667, 0.0661], ["Si", 0.1667, 0.5, 0.1059], ["Si", 0.3333, 0.8333, 0.1059], ["Si", 0.1667, 1.0, 0.1059], ["Si", 0.3333, 0.3333, 0.1059], ["Si", 0.5, 0.6667, 0.1059], ["Si", 0.5, 0.1667, 0.1059], ["Si", 0.6667, 0.5, 0.1059], ["Si", 0.8333, 0.8333, 0.1059], ["Si", 0.6667, 1.0, 0.1059], ["Si", 0.8333, 0.3333, 0.1059], ["Si", 0.0, 0.6667, 0.1059], ["Si", 0.0, 0.1667, 0.1059], ["C", 0.1667, 0.6667, 0.1192], ["C", 0.3333, 0.0, 0.1192], ["C", 0.1667, 0.1667, 0.1192], ["C", 0.3333, 0.5, 0.1192], ["C", 0.5, 0.8333, 0.1192], ["C", 0.5, 0.3333, 0.1192], ["C", 0.6667, 0.6667, 0.1192], ["C", 0.8333, 0.0, 0.1192], ["C", 0.6667, 0.1667, 0.1192], ["C", 0.8333, 0.5, 0.1192], ["C", 0.0, 0.8333, 0.1192], ["C", 0.0, 0.3333, 0.1192], ["Si", 0.1667, 0.6667, 0.1589], ["Si", 0.3333, 0.0, 0.1589], ["Si", 0.1667, 0.1667, 0.1589], ["Si", 0.3333, 0.5, 0.1589], ["Si", 0.5, 0.8333, 0.1589], ["Si", 0.5, 0.3333, 0.1589], ["Si", 0.6667, 0.6667, 0.1589], ["Si", 0.8333, 0.0, 0.1589], ["Si", 0.6667, 0.1667, 0.1589], ["Si", 0.8333, 0.5, 0.1589], ["Si", 0.0, 0.8333, 0.1589], ["Si", 0.0, 0.3333, 0.1589], ["C", 1.0, 0.5, 0.172], ["C", 0.1667, 0.8333, 0.172], ["C", 0.0, 0.0, 0.172], ["C", 0.1667, 0.3333, 0.172], ["C", 0.3333, 0.6667, 0.172], ["C", 0.3333, 0.1667, 0.172], ["C", 0.5, 0.5, 0.172], ["C", 0.6667, 0.8333, 0.172], ["C", 0.5, 1.0, 0.172], ["C", 0.6667, 0.3333, 0.172], ["C", 0.8333, 0.6667, 0.172], ["C", 0.8333, 0.1667, 0.172], ["Si", 1.0, 0.5, 0.2118], ["Si", 0.1667, 0.8333, 0.2118], ["Si", 0.0, 0.0, 0.2118], ["Si", 0.1667, 0.3333, 0.2118], ["Si", 0.3333, 0.6667, 0.2118], ["Si", 0.3333, 0.1667, 0.2118], ["Si", 0.5, 0.5, 0.2118], ["Si", 0.6667, 0.8333, 0.2118], ["Si", 0.5, 1.0, 0.2118], ["Si", 0.6667, 0.3333, 0.2118], ["Si", 0.8333, 0.6667, 0.2118], ["Si", 0.8333, 0.1667, 0.2118], ["C", 0.1667, 0.6667, 0.2251], ["C", 0.3333, 0.0, 0.2251], ["C", 0.1667, 0.1667, 0.2251], ["C", 0.3333, 0.5, 0.2251], ["C", 0.5, 0.8333, 0.2251], ["C", 0.5, 0.3333, 0.2251], ["C", 0.6667, 0.6667, 0.2251], ["C", 0.8333, 0.0, 0.2251], ["C", 0.6667, 0.1667, 0.2251], ["C", 0.8333, 0.5, 0.2251], ["C", 0.0, 0.8333, 0.2251], ["C", 0.0, 0.3333, 0.2251], ["H", 0.1667, 0.6667, 0.2476], ["H", 0.3333, 0.0, 0.2476], ["H", 0.1667, 0.1667, 0.2476], ["H", 0.3333, 0.5, 0.2476], ["H", 0.5, 0.8333, 0.2476], ["H", 0.5, 0.3333, 0.2476], ["H", 0.6667, 0.6667, 0.2476], ["H", 0.8333, 0.0, 0.2476], ["H", 0.6667, 0.1667, 0.2476], ["H", 0.8333, 0.5, 0.2476], ["H", 0.0, 0.8333, 0.2476], ["H", 0.0, 0.3333, 0.2476], ["Ge", 0.6532, 0.636, 0.6311], ["O", 0.2838, 0.8025, 0.9228], ["Ge", 0.0449, 0.0406, 0.9309], ["O", 0.2718, 0.1847, 0.7236], ["Ga", 0.8973, 0.6286, 0.7115], ["O", 0.0436, 0.6018, 0.792], ["O", 0.4284, 0.737, 0.7055], ["Ga", 0.7187, 0.5214, 0.7709], ["O", 0.4867, 0.0051, 0.9661], ["O", 0.1716, 0.6529, 0.7272], ["O", 0.0175, 0.3468, 0.6547], ["O", 0.9261, 0.9908, 0.7491], ["Ge", 0.5178, 0.0996, 0.849], ["Ge", 0.6515, 0.1427, 0.942], ["Ge", 0.8568, 0.0487, 0.7215], ["Ge", 0.4037, 0.1471, 0.7355], ["Ge", 0.2158, 0.8221, 0.7118], ["O", 0.9503, 0.8277, 0.8846], ["Ga", 0.8961, 0.4145, 0.7978], ["O", 0.6333, 0.4386, 0.921], ["O", 0.6512, 0.494, 0.6555], ["O", 0.0164, 0.1707, 0.7042], ["O", 0.7918, 0.1478, 0.965], ["O", 0.6685, 0.8041, 0.6117], ["O", 0.6725, 0.8287, 0.9668], ["O", 0.0909, 0.9486, 0.6588], ["O", 0.8832, 0.4316, 0.7102], ["O", 0.5451, 0.5154, 0.8537], ["O", 0.3912, 0.1135, 0.8283], ["O", 0.9611, 0.6238, 0.671], ["O", 0.8287, 0.6716, 0.9638], ["O", 0.1291, 0.684, 0.8738], ["Ge", 0.6767, 0.8567, 0.6699], ["O", 0.6966, 0.8238, 0.8565], ["Ge", 0.8548, 0.9165, 0.8761], ["O", 0.7966, 0.7906, 0.6563], ["O", 0.2006, 0.1886, 0.8051], ["O", 0.5344, 0.6734, 0.6602], ["Ge", 0.7484, 0.2916, 0.7315], ["O", 0.6328, 0.2974, 0.9654], ["Ga", 0.1009, 0.7841, 0.6512], ["O", 0.021, 0.5063, 0.6119], ["O", 0.5078, 0.5039, 0.6101], ["Ga", 0.3216, 0.782, 0.883], ["O", 0.2284, 0.581, 0.66], ["O", 0.9239, 0.0856, 0.8609], ["O", 0.362, 0.3415, 0.9217], ["O", 0.4647, 0.6772, 0.818], ["O", 0.5506, 0.5065, 0.7837], ["O", 0.1685, 0.3452, 0.6107], ["Ge", 0.216, 0.3627, 0.9304], ["Ge", 0.1734, 0.4968, 0.6266], ["O", 0.8183, 0.1603, 0.6085], ["Ge", 0.8274, 0.8791, 0.7768], ["O", 0.9961, 0.0081, 0.9658], ["O", 0.7475, 0.5775, 0.7341], ["O", 0.6611, 0.3241, 0.6101], ["Ga", 0.3678, 0.0435, 0.628], ["Ge", 0.5219, 0.6649, 0.8522], ["O", 0.8598, 0.9508, 0.915], ["O", 0.7381, 0.8891, 0.7048], ["O", 0.7584, 0.4652, 0.8104], ["O", 0.2651, 0.4422, 0.7121], ["Ge", 0.203, 0.6381, 0.9444], ["Ga", 0.7208, 0.373, 0.8961], ["O", 0.4247, 0.1757, 0.7718], ["O", 0.204, 0.5139, 0.9199], ["O", 0.8717, 0.7402, 0.7825], ["Ge", 0.9482, 0.9515, 0.6429], ["O", 0.6122, 0.9802, 0.9212], ["Ge", 0.1684, 0.2695, 0.7264], ["O", 0.0983, 0.2942, 0.7577], ["Ga", 0.9379, 0.4442, 0.6728], ["Ga", 0.6662, 0.4555, 0.843], ["O", 0.073, 0.203, 0.9168], ["Ge", 0.677, 0.8711, 0.9316], ["Ge", 0.3952, 0.7372, 0.6688], ["O", 0.1807, 0.3419, 0.9664], ["O", 0.1893, 0.8446, 0.9669], ["Ge", 0.0333, 0.7548, 0.799], ["O", 0.7636, 0.1368, 0.7331], ["O", 0.4257, 0.9705, 0.8737], ["O", 0.3214, 0.1614, 0.6093], ["O", 0.3358, 0.1621, 0.9666], ["O", 0.1794, 0.9159, 0.7873], ["O", 0.5165, 0.4784, 0.966], ["O", 0.6205, 0.702, 0.9171], ["Ge", 0.3102, 0.9764, 0.9417], ["O", 0.0488, 0.8103, 0.7161], ["O", 0.3232, 0.6506, 0.6102], ["Ge", 0.9856, 0.7054, 0.8665], ["O", 0.4019, 0.672, 0.8752], ["O", 0.8251, 0.5317, 0.8708], ["O", 0.2647, 0.8281, 0.6747], ["O", 0.3451, 0.6741, 0.9672], ["O", 0.4924, 0.0007, 0.6104], ["O", 0.1862, 0.8473, 0.615], ["Ge", 0.8514, 0.2007, 0.6425], ["Ge", 0.3079, 0.6049, 0.7286], ["O", 0.3555, 0.6075, 0.7635], ["O", 0.0373, 0.5381, 0.9633], ["O", 0.7572, 0.2832, 0.6591], ["O", 0.4617, 0.1669, 0.6574], ["O", 0.8491, 0.0435, 0.6568], ["O", 0.9875, 0.7735, 0.8331], ["O", 0.7817, 0.3721, 0.7649], ["O", 0.6453, 0.805, 0.7712], ["O", 0.6495, 0.0865, 0.8297], ["O", 0.5769, 0.2552, 0.7209], ["Ga", 0.8235, 0.1006, 0.8313], ["O", 0.1718, 0.9909, 0.9219], ["Ge", 0.6091, 0.3224, 0.6448], ["Ge", 0.5025, 0.6394, 0.7844], ["Ge", 0.4782, 0.3034, 0.9428], ["O", 0.9453, 0.2801, 0.8104], ["O", 0.5494, 0.9145, 0.6628], ["O", 0.3577, 0.9692, 0.7282], ["Ge", 0.2933, 0.0982, 0.7983], ["Ga", 0.672, 0.6037, 0.9412], ["O", 0.609, 0.281, 0.8636], ["Ga", 0.0525, 0.2033, 0.791], ["O", 0.7709, 0.2672, 0.9166], ["O", 0.4697, 0.1377, 0.9256], ["O", 0.9965, 0.0191, 0.61], ["O", 0.8188, 0.6644, 0.6117], ["O", 0.8885, 0.0169, 0.8028]]}, "definitions": "The barrier for holes is the channel's valence edge less the insulator's, and that for electrons is the insulator's conduction edge less the channel's. By our own rule, the glass's valence edge passes over one filled level for every 20 anions, which in oxides usually puts it 0.2 to 0.7 eV under the highest, and with nitrogen can put it further. Its conduction edge passes over up to as many empty levels that are spread over fewer than ten atoms.", "run_times": ["r²SCAN and HSE06 on the channel's crystal (8 atoms): 8 s on 16 vCPUs (Intel Xeon).", "melt, quench and vibrations of the glass with PET-MAD, 6 runs (114 atoms): 1,743 to 1,894 s each on 4 vCPUs (AMD EPYC).", "r²SCAN relaxation of the glass in the DFT code, 6 runs (114 atoms): 150 to 1,273 s each on 16 vCPUs (Intel Xeon).", "levels of the glass in the DFT code, once with HSE06 and twice with dielectric-dependent PBE0, 6 runs (114 atoms): 797 to 2,028 s each on 16 vCPUs (AMD EPYC, Intel Xeon).", "melt and quench of the insulator on the channel with PET-MAD, 10 runs (294 atoms): 966 to 7,443 s each on 16 vCPUs (AMD EPYC, Intel Xeon).", "r²SCAN relaxation of the stack in the DFT code, 10 runs (390 atoms): 240 to 1,177 s each on 16 vCPUs (Intel Xeon)."]}